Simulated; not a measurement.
{"formula": "NaPtF5", "space_group": "C2/c", "property": "band gap", "method": {"name": "HSE06, without phonons or spin–orbit coupling, but for the values that name the coupling", "program": "dft", "known_error": "We have no test on such crystals, and in our tests on nine compounds of Pd, Pt or Ir without moments, none an oxide, fluoride or chloride, HSE06 missed the measured gap by 0.3 eV on average, either way."}, "notes": ["The change that spin–orbit coupling makes to the gap is from HSE06 made self-consistent with it.", "Coordinates of k are in the reciprocal axes of the conventional cell."], "values": {"band_gap_eV": 2.48, "gap_type": "direct", "valence_top_at": "zone-boundary point k = (1, 0, 0)", "conduction_bottom_at": "zone-boundary point k = (1, 0, 0)", "least_direct_gap_eV": 2.48, "band_gap_with_spin_orbit_eV": 2.56, "least_direct_gap_with_spin_orbit_eV": 2.56}, "structure": {"cell": {"a": 8.796, "b": 6.696, "c": 7.392, "beta": 112.22}, "sites": [["Na", "4e", 0, 0.4769, 0.25], ["Pt", "4a", 0, 0, 0], ["F", "4e", 0, 0.1018, 0.25], ["F", "8f", 0.0429, 0.2799, 0.974], ["F", "8f", 0.2301, 0.0617, 0.6277]], "relaxed_in": "r²SCAN", "starting_structure": "a calculated one from the Alexandria database"}, "ground_state": {"method": "r²SCAN", "program": "dft", "energy_above_hull_meV_per_atom": 39, "band_gap_eV": 0.88, "band_gap_with_spin_orbit_eV": 0.94, "magnetic_order": "none"}, "run_times": {"this_property": ["HSE06 single point with band energies, 2 runs (14 atoms): 10 s (18 k-points, bands at 1 k-point) and 28 s (75 k-points, bands at 7 k-points) on 16 vCPUs (Intel Xeon).", "HSE06+SOC single point with band energies (14 atoms, 18 k-points, bands at 1 k-point): 1.8 min on 16 vCPUs (Intel Xeon).", "Together these used 39 vCPU-minutes."]}}